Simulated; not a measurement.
{"formula": "Ti4Rh7Ge6", "space_group": "Im-3m", "property": "orbital make-up of the electronic states", "method": {"name": "r²SCAN, with Löwdin's projections of the states", "program": "our DFT code", "known_error": "In our tests on 61 crystals, our DFT code and VASP agreed within 0.05 eV on a centre and 1 point on a share nine times in ten, but another choice of orbitals often changes a share by 10 to 60% of itself, and typically moves a centre by 0.1 eV, or by 0.3 for an early metal's d and 0.7 for a metal's p."}, "notes": ["Our DFT code projects the states on free atoms' orbitals, made orthogonal by Löwdin's method, and our own script averages over energy, so counts and shares are approximate.", "A shell's centre is the mean energy of the middle 80% of its filled states, over all its element's atoms, and its marks are the means around their 10% and 90% points. Its count includes its share of the bonds, so a formally empty shell has one too.", "Energies are from the Fermi level, and states are counted down to −12 eV, or −17 for Ti 3d, Ge 4s and Ge 4p. A shell may have gaps between its marks, so its centre is a mean and needn't be a level. Weight in a distant band can pull a mark far out, and the centre too.", "Densities of states are of both spins, and are converged to about 5%, except beside narrow peaks and in dips. Those at the Fermi level are averaged over about 0.1 eV, so beside a steep edge they take in its tail.", "The rest of the states lies in shells that aren't named, such as most elements' outer s, or in no orbital, as between the atoms. Most metals' empty p shells aren't projected on, so their neighbours' counts and shares take in part of that weight."], "values": {"filled_shells": {"Ti 3d": {"electrons_per_atom": 2.8, "centre_eV": -2.43, "lower_mark_eV": -5.6, "upper_mark_eV": -0.5}, "Rh 4d": {"electrons_per_atom": 8.3, "centre_eV": -3.4, "lower_mark_eV": -5.6, "upper_mark_eV": -1.4}, "Ge 4s": {"electrons_per_atom": 1.4, "centre_eV": -9.8, "lower_mark_eV": -11.3, "upper_mark_eV": -4.9}, "Ge 4p": {"electrons_per_atom": 2.9, "centre_eV": -4.16, "lower_mark_eV": -6.7, "upper_mark_eV": -1.4}}, "states_at_the_fermi_level_per_eV_per_atom": 0.33, "mean_states_per_eV_per_atom_in_ranges_from_the_fermi_level": {"−1.5 to 0 eV": 0.46, "−0.3 to 0 eV": 0.18, "0 to 0.3 eV": 0.84, "0 to 1.5 eV": 1.02}, "shares_at_the_fermi_level_percent": {"Ti 3d": 52, "Rh 4d": 36, "Ge 4p": 8, "Ge 4s": 3, "the rest": 1}, "states_at_the_fermi_level_per_eV_per_atom_of_its_element": {"Ti 3d": 0.73, "Rh 4d": 0.28, "Ge 4s": 0.027, "Ge 4p": 0.073}}, "structure": {"cell": {"a": 7.971}, "sites": [["Ti", "8c", 0.25, 0.25, 0.25], ["Rh", "2a", 0, 0, 0], ["Rh", "12d", 0.25, 0, 0.5], ["Ge", "12e", 0.3117, 0, 0]], "relaxed_in": "r²SCAN", "starting_structure": "a calculated one from the Alexandria database"}, "ground_state": {"method": "r²SCAN", "program": "our DFT code", "energy_above_hull_meV_per_atom": 39, "magnetic_order": "none"}, "notes_on_the_results": {"notes": ["Within 1.5 eV of the Fermi level the density of states, per eV and atom and averaged over about 0.1 eV, is highest (2.35) at +0.45 eV. It stays above half of that from +0.23 to +0.58 eV. Within 1.5 eV of the Fermi level it is lowest (0.12) at −0.25 eV."]}, "run_times": {"this_property": ["Our DFT code, r²SCAN single point with density of states (17 atoms, 7×7×7 k-mesh, 12×12×12 k-mesh for the density of states): 22 s on 16 vCPUs (Intel Xeon)."]}}